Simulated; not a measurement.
{"formula": "V15MoFe4", "space_group": "P4/mmm", "property": "plasma frequency and Fermi velocity", "method": {"name": "r²SCAN", "program": "The DFT code and BoltzTraP2 26.3.1", "known_error": "In our tests on 28 metals, its plasma frequencies missed the measured ones by 13% in the median and were mostly too high, most of all in the magnets Fe and FeSn, at 1.7 and 2.6 times the measured."}, "notes": ["BoltzTraP2 interpolated the bands from 9216 irreducible k-points. The sums over the Fermi surface are at 300 K, without spin–orbit coupling. The plasma frequency is Drude's, unscreened. All electrons are taken to have one mean free path λ, which isn't calculated. Correlations that make electrons heavier are left out.", "These are the figures of the magnetic order that is given, and can change much with that order.", "The remaining notes are on the crystal's structure and ground state.", "r²SCAN puts the magnetic metals Cr, Fe and Co too low in energy beside many of their compounds, so one that has been made can seem unstable, most of all where that element is among its competing phases.", "r²SCAN can give a metal moments that are too large, or that the real one lacks, and can choose the wrong order."], "caution": "The crystal's structure or ground state is in some doubt; see the notes after the results.", "values": {"plasma_frequency_eV": 4.32, "rms_fermi_velocity_1e5_m_per_s": 3.23, "resistivity_times_mean_free_path_1e-16_ohm_m2": 9.98, "lowest_plasma_frequency_eV": 3.68, "highest_plasma_frequency_eV": 4.61, "resistivity_times_mean_free_path_along_best_axis_1e-16_ohm_m2": 8.96, "resistivity_times_mean_free_path_along_worst_axis_1e-16_ohm_m2": 12.9, "spin_polarisation_of_current_percent": -32}, "structure": {"cell": {"a": 4.171, "c": 14.827}, "sites": [["V", "1a", 0, 0, 0], ["V", "2e", 0, 0.5, 0.5], ["V", "2g", 0, 0, 0.2017], ["V", "2g", 0, 0, 0.4007], ["V", "4i", 0, 0.5, 0.1035], ["V", "4i", 0, 0.5, 0.3013], ["Mo", "1c", 0.5, 0.5, 0], ["Fe", "2h", 0.5, 0.5, 0.2028], ["Fe", "2h", 0.5, 0.5, 0.4004]], "relaxed_in": "r²SCAN", "starting_structure": "a calculated one from the Alexandria database"}, "ground_state": {"method": "r²SCAN", "program": "dft", "energy_above_hull_meV_per_atom": 24, "magnetic_order": "ferrimagnetic", "kind_of_order_is_decided_in_this_method": false}, "notes_on_the_results": {"notes": ["The plasma frequency is 4.61 eV in the ab plane and 3.68 along c, with a root mean square of 4.32.", "The resistivity times λ is 8.96 × 10⁻¹⁶ Ω m² in the ab plane and 12.9 along c, with a harmonic mean of 9.98.", "The mean plasma frequency is 2.52 eV for the majority spin and 3.51 eV for the minority spin, which add in squares. In these sums the two spins have 0.54 and 0.34 states per eV and atom, with root-mean-square velocities of 2.41 and 4.21 × 10⁵ m/s. With one relaxation time, the current's spin polarisation is 32%, in favour of the minority spin.", "The remaining notes are on the crystal's structure and ground state.", "The magnetic order is undecided, since the lowest states are too close to rank with confidence."]}, "run_times": {"this_property": ["r²SCAN single point with band energies, 53 runs (20 atoms, 1,024 k-points, spin-polarised): from 36 s (bands at 44 k-points) to 5.2 min (bands at 313 k-points) on 16 vCPUs, summing to 2.2 h.", "BoltzTraP2, band interpolation and Boltzmann transport, 5 runs (20 atoms): from 7 s (43 bands, 44 irreducible k-points) to 38 s (44 bands, 1,356 irreducible k-points) on 4 vCPUs (Intel Xeon), summing to 83 s.", "BoltzTraP2, band interpolation and Boltzmann transport, 2 runs (20 atoms, 44 bands): 83 s (3,440 irreducible k-points) and 7.9 min (9,216 irreducible k-points) on 32 vCPUs.", "Together these used 40 vCPU-hours."]}}